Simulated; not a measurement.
{"formula": "InGeO3", "space_group": "P-31m", "property": "dielectric response", "method": {"name": "r²SCAN perturbation theory, at 0 K", "program": "dft", "known_error": "In our tests against measurements, in r²SCAN, electronic permittivities of main-group and closed-shell compounds were typically 4% too high (65 crystals), and static ones under 20 were 4% off (85, mostly measured at room temperature)."}, "notes": ["The indices and the reflectance, at normal incidence, hold well below the gap and above the vibrations, and the polarisability is by Clausius and Mossotti's relation. A single permittivity is a mean over directions, and the single index and the reflectance follow from the mean electronic permittivity. The principal indices are listed lowest first, and the birefringence is their spread.", "Tensors have x along a and y in the plane of a and b, and a Born tensor is that of the atom at its site's listed position, with a row for each direction of the field.", "The listed frequencies are harmonic, at Γ and transverse, with each degenerate set given once. Stability away from Γ wasn't calculated.", "The remaining notes are on the crystal's structure and ground state.", "The gap of an oxide of Zn, Cd, In or tetravalent Sn in r²SCAN is often half the real one."], "structure": {"cell": {"a": 5.316, "c": 5.959}, "sites": [["In", "2c", "1/3", "2/3", 0], ["Ge", "2e", 0, 0, 0.2967], ["O", "6k", 0.317, 0, 0.1973]], "relaxed_in": "r²SCAN", "starting_structure": "a calculated one from the Alexandria database"}, "values": {"static_permittivity": 8.77, "electronic_permittivity": 3.84, "ionic_permittivity": 4.93, "refractive_index": 1.96, "principal_refractive_indices": [1.928, 1.928, 2.02], "birefringence": 0.093, "reflectance_below_the_gap": 0.105, "electronic_polarisability_Å3_per_formula_unit": 8.46, "static_permittivity_tensor": [[7.86, 0, 0], [0, 7.86, 0], [0, 0, 10.6]], "electronic_permittivity_tensor": [[3.72, 0, 0], [0, 3.72, 0], [0, 0, 4.08]], "born_charges_e": [{"site": "In", "mean": 3.37, "tensor": [[3.68, 0, 0], [0, 3.68, 0], [0, 0, 2.73]]}, {"site": "Ge", "mean": 2.94, "tensor": [[2.83, 0, 0], [0, 2.83, 0], [0, 0, 3.15]]}, {"site": "O", "mean": -2.1, "tensor": [[-2.68, 0, 0.86], [0, -1.66, 0], [1.05, 0, -1.96]]}], "infrared_active_frequencies_cm-1": [196, 223, 297, 298, 448, 631, 659], "permittivity_that_each_adds": [1.06, 1.07, 0.18, 0.78, 0.58, 0.93, 0.33], "other_optical_frequencies_cm-1": [82, 164, 192, 306, 318, 406, 412, 431, 465, 678, 772], "highest_polar_longitudinal_frequency_cm-1": 761}, "ground_state": {"method": "r²SCAN", "program": "dft", "energy_above_hull_meV_per_atom": 82, "magnetic_order": "none"}, "notes_on_the_results": {"notes": ["Of the 4.93 that the ions add to the mean permittivity, 1.07 comes from the vibration at 223 cm⁻¹ (kinetic energy 46% In, 32% Ge and 22% O), 1.06 from that at 196 cm⁻¹ (63% Ge, 23% O and 14% In) and 0.93 from that at 631 cm⁻¹ (84% O and 16% Ge). The polar vibrations' mean frequency, weighted by what each adds and taken over inverse squares, is 273 cm⁻¹.", "The lowest optical vibration's kinetic energy is 94% In, and the highest one's 94% O.", "The structure's symmetry forbids piezoelectricity."]}, "run_times": {"this_property": ["r²SCAN DFPT Γ-point phonons, permittivity and Born charges with their ground state (10 atoms, 5×5×5 k-mesh, further k-points of its own for the field's response): 1.7 min on 4 vCPUs (Intel Xeon 6975P-C)."]}}